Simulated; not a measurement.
{"formula": "In2UI4Cl2", "space_group": "C2/m", "property": "effective masses", "method": {"name": "r²SCAN+rVV10 without spin–orbit coupling or phonons, as the bare bands' conductivity masses, averaged over each edge's carriers at 300 K", "program": "The DFT code and BoltzTraP2 26.3.1"}, "notes": ["The layers lie in the ab plane.", "A carrier's mass is the harmonic mean over directions.", "The distance to the next band is the least at one k-point, among the states within 0.1 eV of the edge.", "A density-of-states mass is that of one band with both spins which would hold as many carriers.", "The moments are held in their order, which a real crystal may have lost at 300 K. Another order, even of nearly the same energy, can halve or double a heavy mass.", "In reality an actinide's 5f bands are much changed by spin–orbit coupling and by correlation, which are left out, so the figures for any edge that is made of them are only a rough guide.", "Coordinates of k are in the reciprocal axes of the conventional cell.", "The remaining notes are on the crystal's structure and ground state.", "A partly filled 5f shell has several states in r²SCAN, and a calculation can end in one that is up to 0.1 eV per atom above the lowest, with another gap and another ranking of the magnetic orders.", "The ground state's moments on uranium are the spins alone, without the orbital moments that spin–orbit coupling brings. The real moments on uranium, and their order, may be quite different, or they may vanish.", "r²SCAN puts the filled 5f levels of uranium too high and the empty ones too low, so the real gap may be much wider than r²SCAN's, as it was by 1.5 to 2 eV in our tests of three dioxides.", "With spin–orbit coupling a gap in r²SCAN+rVV10 is usually too narrow, so it needn't be nearer the real one than the gap without.", "r²SCAN+rVV10 can choose the wrong magnetic order, or give one to a crystal that really has none."], "caution": "Some of these results are doubtful; see the notes after them.", "structure": {"cell": {"a": 12.997, "b": 8.243, "c": 6.379, "beta": 97.96}, "sites": [["In", "4i", 0.3181, 0, 0.7693], ["U", "2a", 0, 0, 0], ["I", "8j", 0.1129, 0.2594, 0.7814], ["Cl", "4i", 0.1499, 0, 0.3019]], "relaxed_in": "r²SCAN+rVV10", "starting_structure": "a calculated one from the Alexandria database"}, "values": {"electron_mass_mₑ": 4.8, "electron_masses_by_direction_mₑ": {"at 24° from [101]": 2.5, "along b": 4.9, "at 14° from [10−1]": 30}, "electron_mass_within_layers_mₑ": 5.3, "electron_density_of_states_mass_mₑ": 3.1, "effective_density_of_conduction_states_at_300_K_per_cm3": 1.3e+20, "conduction_bottom_at": "Γ", "distance_to_the_next_conduction_band_of_its_spin_eV": 0.04, "distance_to_the_conduction_bottom_of_the_other_spin_eV": 0.86, "hole_mass_mₑ": 8.0, "hole_masses_by_direction_mₑ": {"at 2° from c": 4.5, "along b": 7.9, "at 2° from the normal to the bc plane": 38}, "hole_mass_within_layers_mₑ": 13, "hole_density_of_states_mass_mₑ": 4.5, "effective_density_of_valence_states_at_300_K_per_cm3": 2.4e+20, "valence_top_at": "zone-boundary point k = (0, 0, 0.5)", "distance_to_the_next_valence_band_of_its_spin_eV": 0.08, "distance_to_the_valence_top_of_the_other_spin_eV": 0.6}, "ground_state": {"method": "r²SCAN+rVV10", "program": "dft", "energy_above_hull_meV_per_atom": 91, "magnetic_order": "ferromagnetic", "kind_of_order_is_decided_in_this_method": false}, "notes_on_the_results": {"notes": ["HSE06 puts the valence top at zone-boundary point k = (0.5, 0.5, −0.5), so the holes' masses may differ from these.", "The gap of these bands, 0.95 eV, is well under HSE06's, 2.30, so their edges may be other states than the real ones, or have other shapes.", "The remaining notes are on the crystal's structure and ground state.", "The crystal's relaxation moved far from the starting structure.", "The magnetic order is undecided, since the lowest states are too close to rank with confidence.", "The gap depends on the order: in r²SCAN+rVV10 and on the same k-points, another state, with opposed spins and no net moment, has a gap that is 0.09 eV wider."], "on_the_method": {"known_error": "We have no test on magnets or on bands as narrow as its electrons' and holes', whose masses depend strongly on the functional, and whose real carriers often hop as small polarons."}}, "run_times": {"this_property": ["r²SCAN+rVV10 single point with band energies, 4 runs (9 atoms, 144 k-points, spin-polarised): from 32 s (bands at 55 k-points) to 64 s (bands at 294 k-points) on 16 vCPUs (Intel Xeon), summing to 3.5 min.", "BoltzTraP2, band interpolation and Boltzmann transport (9 atoms, 5 bands, 309 irreducible k-points): 4 s on 4 vCPUs (AMD EPYC).", "Together these used 57 vCPU-minutes."]}}